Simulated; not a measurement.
{"property": "XPS core-level shifts at a defect", "host": "silicon", "formula": "Si", "space_group": "Fd-3m", "defect": "Rh on a site of Si", "symbol": "Rh_Si(-1)", "charge": -1, "series": ["Core-level shifts of the host's atoms around a guest on a site of Si in silicon"], "method": "Every value is calculated by DFT, and not measured, in the plane-wave PAW program VASP 6.6.1. The cell has 216 sites, on a lattice from r²SCAN in our DFT code, with one mean-value k-point, a cutoff of 320 eV and the PAW files Rh_pv and Si_GW. The start is the lowest state of this charge in an earlier search of many sites, shapes and spins, in r²SCAN and HSE06. Its relaxation is in the meta-GGA r²SCAN, as a closed shell. That state's bonds, charges and core levels are used to choose at most three atoms, within 5.5 Å of the defect. On that structure, r²SCAN, the screened hybrid HSE06 and the GGA PBEsol give each one's binding energy as the difference of two total energies (ΔSCF), without and with a whole core hole. Its electron leaves the cell, the valence electrons relax, and the atoms and the other core electrons are held. The hole has no spin, and there is no spin–orbit coupling. Such an energy holds a constant of the PAW file, so only its shift is given, from a reference in the same supercell. Our own code aligns each cell with the perfect one by its far atoms' core levels, and takes out the potential of a charged defect's images, as Kumagai and Oba's point charges (Phys. Rev. B 89, 195205) in the crystal's calculated static permittivity. The warm-ups start from neutral atoms' density, which in a charged cell draws a harmless warning from VASP's mixer (BRMIX).", "definitions": "A positive shift is to a higher binding energy. It's that between two peaks of one sample, with one Fermi level, in the limit of few defects. A defect that moves the Fermi level also moves all the peaks together, which isn't counted. A charged defect's own potential is counted, with no screening by free carriers or by a nearby defect of the other sign. The initial-state part is from the Kohn–Sham core level in the ground state, and the screening part is the rest, which is negative where the electrons screen the hole better than at the reference. The final state is the one that an SCF with a closed shell reached, and there are no satellites, widths or intensities. Few atoms lie beside a dilute defect, so a shift doesn't show that its peak could be seen. A small v is a vacancy.", "lab_check": "This method missed its lab check, whose mark was a mean miss of 25%. On 36 shifts of a host's atom with one or two known bonds changed, r²SCAN's mean miss was 0.63 eV, or 56% of the measured shifts' mean size (59% in HSE06 and 52% in PBEsol). Of the 34 that were measured at 0.3 eV or more, it gave 33 the right sign and 1 almost no shift, but it gave the smaller shift of Si–H in silicon the wrong sign. All are lines of O, C, Si, Ge or As, so no metal's line was checked, and none was measured at a lone defect in a bulk crystal. They are of the same bond at a surface, at an interface or in a film, where its strain, screening and charge differ. Our shift was too large in 13 of the 14 where our defect was charged (mostly O–H), and too small in 15 of the 22 where it was neutral. On 6 shifts between two forms of a guest, mostly in heavily doped or implanted samples, r²SCAN's mean miss was 2.55 eV (89%), with every sign right. Most of that miss is from two shifts in SiO₂ between forms of opposite charge, which it made about 2.5 times too large.", "known_error": "In our tests in r²SCAN, a cell about twice as large moved 35 shifts at 16 charged defects by a mean 0.02 eV (1.5% of their mean size) and at most 0.08, and 12 shifts at 6 neutral ones by a mean 0.04 eV (6%) and at most 0.15, at a deep defect in silicon. A cutoff of 600 eV with harder PAW files for the light elements moved 20 shifts by a mean 0.01 eV (0.7%). Like atoms' core levels in the perfect cells differ by up to 0.04 eV, and mostly by under 0.01, so a shift of under 0.1 eV means little. Searching 47 defects again, with three times the random moves, found a state that was over 0.1 eV lower at 5 of their 154 stable charges (3%), all in oxides.", "notes": ["Rh's own line isn't given, as this defect is the reference for Rh's other forms in this crystal.", "With one k-point, atoms that should be alike beside a deep defect in silicon can differ in their places and shifts, and the most shifted of them is the one given. ", "In our tests on a few gas molecules, the frozen core of this PAW file for Si made Si 2p shifts about 10% larger than all-electron ΔSCF's in PySCF with bonds to F or Cl, and about 20% with bonds to O."], "lines": [{"line": "Si 2p", "atom": "Si5", "which": "the Si whose bonds the defect changes most, or one of several such, which is on or near a site of its own, 2.3 Å from the nearest part of the defect", "neighbours_in_r²SCAN": "3 Si at 2.29 to 2.36 Å and 1 Rh at 2.31 Å", "against": "the line of Si in the perfect crystal", "agreement_between_methods": "The three methods agree on the sign. They span 0.10 eV, or 10% of their mean size.", "parts_in_r²SCAN_eV": {"initial_state": -0.93, "screening": -0.1}, "alignment_and_images_included_in_r²SCAN_eV": -0.21, "reference_sites_in_r²SCAN": [{"neighbours": "4 Si at 2.36 Å"}]}], "structure_in_r²SCAN": {"shape": "One Rh lies on a 4-fold site of Si, with 4 Si at 2.28 to 2.31 Å.", "largest_force_eV_per_Å": 0.04, "triplet_above_the_closed_shell_at_this_structure_and_k_point_eV": 0.49, "primitive_cell_Å": ["0.0000 2.7221 -2.7221", "-2.7221 -2.7221 0.0000", "0.0000 2.7221 2.7221"], "supercell_matrix": [[-3, -6, -3], [-3, 0, 3], [-3, 0, -3]], "nearest_image_Å": 16.3}, "run_times": ["r²SCAN relaxation in VASP, with core levels and a triplet's single point (216 atoms): 1,095 s on 16 vCPUs (AMD EPYC).", "r²SCAN relaxation of the perfect cell in VASP, with core levels and Bader charges (216 atoms): 466 s on 16 vCPUs (AMD EPYC).", "r²SCAN single point in VASP, and its Bader charges in critic2 (216 atoms): 447 s on 16 vCPUs (Intel Xeon).", "r²SCAN single points without a core hole and with each, in VASP, from a semilocal warm-up, 2 runs (216 atoms): 488 to 572 s each on 16 vCPUs (AMD EPYC, Intel Xeon).", "HSE06 single point without a core hole, in VASP, from a semilocal warm-up, 2 runs (216 atoms): 1,251 to 1,365 s each on 16 vCPUs (AMD EPYC).", "HSE06 single point with a core hole, in VASP, from a semilocal warm-up, 2 runs (216 atoms): 870 to 1,272 s each on 16 vCPUs (AMD EPYC).", "PBEsol single points without a core hole and with each, in VASP, from a semilocal warm-up, 2 runs (216 atoms): 297 to 301 s each on 16 vCPUs (AMD EPYC).", "PBEsol single point without a core hole, in VASP, from a semilocal warm-up (216 atoms): 156 s on 16 vCPUs (AMD EPYC)."]}